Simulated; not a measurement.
{"series": "Loss of X from WO2X2 as a radical, in the gas", "what_changes": "the ligand X", "about": "These values are gathered from the members' own records, and the series may have further members that aren't given here. A pair of members is compared in the methods that have both. The methods disagree on it if two put it in opposite orders, each by more than any stated margin, and it's otherwise too close to tell if one is within that margin. Signs are counted likewise. A percentage is null where the mean size is within the margin. Agreement between methods doesn't show that they're right.", "quantities": [{"quantity": "the reaction's enthalpy at 298 K, in kJ/mol", "methods_and_checks": ["Single points, in Gaussian bases, on PBE0-D3(BJ) structures, with shared vibrational and spin–orbit terms. CCSD(T) is in a triple-zeta basis, with MP2's correction to quadruple zeta. A member may never have been made. The check that follows covers only the members that are marked as within it. On 30 measured transition metals' bond enthalpies (nearly all to F, Cl or methyl, and none of them to Zr or Hf), ωB97M-V is off by a mean of 18 kJ/mol (4.8%), and passes the marks that were set beforehand."], "members": [{"member": "WO2H2 (X = H)", "ωB97M-V": 336.6, "PBE0-D3(BJ)": 327.4, "r²SCAN-D4": 332.6, "ωB97M(2)": 339.4, "CCSD(T)": 338.3}, {"member": "WO2Me2 (X = Me)", "note": "It's within the check.", "ωB97M-V": 342.6, "PBE0-D3(BJ)": 339.6, "r²SCAN-D4": 329.4, "ωB97M(2)": 346.9, "CCSD(T)": 338.9}, {"member": "WO2Et2 (X = Et)", "note": "It's within the check.", "ωB97M-V": 307.3, "PBE0-D3(BJ)": 302.1, "r²SCAN-D4": 291.4, "ωB97M(2)": 315.7, "CCSD(T)": 309.9}, {"member": "WO2F2 (X = F)", "note": "It's within the check.", "ωB97M-V": 577.0, "PBE0-D3(BJ)": 572.8, "r²SCAN-D4": 593.1, "ωB97M(2)": 579.2, "CCSD(T)": 578.6}, {"member": "WO2Cl2 (X = Cl)", "note": "It's within the check.", "ωB97M-V": 438.9, "PBE0-D3(BJ)": 445.9, "r²SCAN-D4": 457.0, "ωB97M(2)": 447.8, "CCSD(T)": 439.0}, {"member": "WO2Br2 (X = Br)", "note": "It's within the check.", "ωB97M-V": 364.4, "PBE0-D3(BJ)": 381.9, "r²SCAN-D4": 392.7, "ωB97M(2)": 387.6, "CCSD(T)": 380.3}, {"member": "WO2I2 (X = I)", "note": "It's within the check.", "ωB97M-V": 289.0, "PBE0-D3(BJ)": 311.1, "r²SCAN-D4": 315.9, "ωB97M(2)": 318.8, "CCSD(T)": 310.8}, {"member": "WO2(NH2)2 (X = NH2, amido)", "ωB97M-V": 412.6, "PBE0-D3(BJ)": 411.0, "r²SCAN-D4": 407.8, "ωB97M(2)": 418.7, "CCSD(T)": 410.1}, {"member": "WO2(NMe2)2 (X = NMe2, dimethylamido)", "ωB97M-V": 361.4, "PBE0-D3(BJ)": 359.8, "r²SCAN-D4": 353.3, "ωB97M(2)": 375.6, "CCSD(T)": 370.1}, {"member": "WO2(NEtMe)2 (X = NEtMe, ethylmethylamido)", "ωB97M-V": 358.0, "PBE0-D3(BJ)": 356.9, "r²SCAN-D4": 348.9, "ωB97M(2)": 372.8, "CCSD(T)": 368.2}, {"member": "WO2(NEt2)2 (X = NEt2, diethylamido)", "ωB97M-V": 360.6, "PBE0-D3(BJ)": 358.8, "r²SCAN-D4": 350.4, "ωB97M(2)": 375.6, "CCSD(T)": 371.6}, {"member": "WO2(OH)2 (X = OH, hydroxo)", "ωB97M-V": 487.0, "PBE0-D3(BJ)": 484.6, "r²SCAN-D4": 493.3, "ωB97M(2)": 493.0, "CCSD(T)": 489.2}, {"member": "WO2(OMe)2 (X = OMe, methoxo)", "ωB97M-V": 433.5, "PBE0-D3(BJ)": 428.2, "r²SCAN-D4": 433.0, "ωB97M(2)": 445.1, "CCSD(T)": 446.2}, {"member": "WO2(OEt)2 (X = OEt, ethoxo)", "ωB97M-V": 434.7, "PBE0-D3(BJ)": 429.9, "r²SCAN-D4": 433.9, "ωB97M(2)": 447.6, "CCSD(T)": 449.7}, {"member": "WO2(OiPr)2 (X = OiPr, isopropoxo)", "ωB97M-V": 448.7, "PBE0-D3(BJ)": 443.4, "r²SCAN-D4": 447.3, "ωB97M(2)": 460.7, "CCSD(T)": 461.5}, {"member": "WO2(OtBu)2 (X = OtBu, tert-butoxo)", "ωB97M-V": 453.5, "PBE0-D3(BJ)": 447.2, "r²SCAN-D4": 451.4, "ωB97M(2)": 466.0, "CCSD(T)": 465.8}], "agreement": {"margin": 4.0, "all methods": {"on_each_member's_sign": {"agree": 16, "disagree": 0}, "on_each_pair's_order": {"agree": 107, "disagree": 5, "too_close_to_tell": 8}}, "PBE0-D3(BJ) against ωB97M-V": {"on_each_member's_sign": {"agree": 16, "disagree": 0}, "on_each_pair's_order": {"agree": 110, "disagree": 1, "too_close_to_tell": 9}, "mean_difference": -0.325, "mean_absolute_difference_as_percent_of_the_mean_size": 1.5, "mean_absolute_difference_in_changes_between_members_as_percent_of_their_mean_size": 9.9}, "r²SCAN-D4 against ωB97M-V": {"on_each_member's_sign": {"agree": 16, "disagree": 0}, "on_each_pair's_order": {"agree": 110, "disagree": 3, "too_close_to_tell": 7}, "mean_difference": 1.6, "mean_absolute_difference_as_percent_of_the_mean_size": 2.6, "mean_absolute_difference_in_changes_between_members_as_percent_of_their_mean_size": 18.4}, "ωB97M(2) against ωB97M-V": {"on_each_member's_sign": {"agree": 16, "disagree": 0}, "on_each_pair's_order": {"agree": 111, "disagree": 0, "too_close_to_tell": 9}, "mean_difference": 11.5, "mean_absolute_difference_as_percent_of_the_mean_size": 2.9, "mean_absolute_difference_in_changes_between_members_as_percent_of_their_mean_size": 9.6}, "CCSD(T) against ωB97M-V": {"on_each_member's_sign": {"agree": 16, "disagree": 0}, "on_each_pair's_order": {"agree": 110, "disagree": 2, "too_close_to_tell": 8}, "mean_difference": 7.65, "mean_absolute_difference_as_percent_of_the_mean_size": 2.1, "mean_absolute_difference_in_changes_between_members_as_percent_of_their_mean_size": 10.3}}}, {"quantity": "the length of the bond that breaks, in Å", "methods_and_checks": ["Relaxed in PBE0-D3(BJ), in the DFT code. On 33 measured gas-phase bond lengths, PBE0-D3(BJ) is off by a mean of 0.009 Å (0.5%), and passes the marks that were set beforehand."], "members": [{"member": "WO2H2 (X = H)", "PBE0-D3(BJ)": 1.724}, {"member": "WO2Me2 (X = Me)", "PBE0-D3(BJ)": 2.099}, {"member": "WO2Et2 (X = Et)", "PBE0-D3(BJ)": 2.105}, {"member": "WO2F2 (X = F)", "PBE0-D3(BJ)": 1.842}, {"member": "WO2Cl2 (X = Cl)", "PBE0-D3(BJ)": 2.246}, {"member": "WO2Br2 (X = Br)", "PBE0-D3(BJ)": 2.392}, {"member": "WO2I2 (X = I)", "PBE0-D3(BJ)": 2.601}, {"member": "WO2(NH2)2 (X = NH2, amido)", "PBE0-D3(BJ)": 1.938}, {"member": "WO2(NMe2)2 (X = NMe2, dimethylamido)", "PBE0-D3(BJ)": 1.936}, {"member": "WO2(NEtMe)2 (X = NEtMe, ethylmethylamido)", "PBE0-D3(BJ)": 1.936}, {"member": "WO2(NEt2)2 (X = NEt2, diethylamido)", "PBE0-D3(BJ)": 1.934}, {"member": "WO2(OH)2 (X = OH, hydroxo)", "PBE0-D3(BJ)": 1.875}, {"member": "WO2(OMe)2 (X = OMe, methoxo)", "PBE0-D3(BJ)": 1.855}, {"member": "WO2(OEt)2 (X = OEt, ethoxo)", "PBE0-D3(BJ)": 1.856}, {"member": "WO2(OiPr)2 (X = OiPr, isopropoxo)", "PBE0-D3(BJ)": 1.854}, {"member": "WO2(OtBu)2 (X = OtBu, tert-butoxo)", "PBE0-D3(BJ)": 1.856}]}]}